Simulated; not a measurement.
{"formula": "Sr8Au2In", "space_group": "C2/m", "property": "relaxed structure and formation energy", "method": {"name": "r²SCAN", "program": "dft", "known_error": "On alloys and other crystals with few anions or none in our tests, it missed measured formation enthalpies by 0.05 eV per atom and volumes by 1.5% on average. Its competing phases and elements may have used any of our builds. Put on one zero, their energies agreed within 0.13 meV per atom in nine of ten, but about one magnetic run in fifty ended in another state."}, "notes": ["A learned potential took the relaxation's first steps, and DFT finished it. No distortion of lower symmetry was looked for, except any that an order of spins or orbitals brings, so the crystal may be unstable against one.", "The values with spin–orbit coupling rest on a further run, with no atom moved. All the others leave it out.", "The hull is built from a list of measured and predicted phases of these elements, in the same method. Most of those were relaxed by a learned potential and then loosely by DFT, which in a few left the potential's cell as it was.", "In our tests the cohesive energies of 22 transition metals missed by 0.4 eV per atom on average, and a compound carries its elements' errors in proportion.", "The states at the Fermi level are averaged over about 0.1 eV.", "A label such as Sr1 counts that element's sites, in the structure's order.", "The formation energy is relative to fcc Sr (ferromagnetic in r²SCAN, unlike the real metal; the moments lower that metal by about 8 meV per Sr atom), fcc Au and tetragonal In.", "Our list of phases has no other structure of this formula, so none was compared."], "values": {"formation_energy_eV_per_atom": -0.378, "energy_above_hull_meV_per_atom": 74, "cohesive_energy_eV_per_atom": 2.52, "band_gap_eV": 0.0, "states_at_fermi_level_per_eV_per_atom": 0.71, "unenhanced_sommerfeld_coefficient_mJ_per_K2_per_mol_of_atoms": 1.68, "density_g_per_cm3": 4.6, "volume_Å3_per_atom": 39.68, "magnetic_order": "none", "formation_energy_with_spin_orbit_eV_per_atom": -0.386, "band_gap_with_spin_orbit_eV": 0.0, "states_at_fermi_level_with_spin_orbit_per_eV_per_atom": 0.72, "dimensions_of_bonding": 3, "is_polar": false, "nearest_neighbours_Å": {"Sr–Au": 3.24, "Sr–In": 3.54}, "neighbours": {"Sr1": "2 Au at 3.24 Å, 1 In at 3.54 Å and 8 Sr at 3.89 to 4.23 Å", "Sr2": "2 Au at 3.34 Å, 1 In at 3.64 Å and 8 Sr at 3.83 to 4.23 Å", "Sr3": "2 Au at 3.28 and 3.36 Å (109° apart), 8 Sr at 3.77 to 4.20 Å and 2 In at 4.02 and 4.12 Å", "Au": "8 Sr at 3.24 to 3.36 Å [square antiprism]", "In": "12 Sr at 3.54 to 4.12 Å [cuboctahedron]"}, "lowest_mixture_of_other_formulas": [{"formula": "Sr5Au2", "space_group": "C2/c", "share_of_atoms": 0.636, "formation_energy_eV_per_atom": -0.513, "structure_is_by_analogy": true}, {"formula": "Sr28In11", "space_group": "Imm2", "share_of_atoms": 0.322, "formation_energy_eV_per_atom": -0.388, "structure_is_from": "the Materials Project"}, {"formula": "Sr", "share_of_atoms": 0.041}], "energy_above_that_mixture_meV_per_atom": 74}, "structure": {"cell": {"a": 10.078, "b": 14.575, "c": 6.121, "beta": 103.86}, "sites": [["Sr", "4g", 0, 0.243, 0], ["Sr", "4i", 0.3709, 0, 0.1966], ["Sr", "8j", 0.1925, 0.1318, 0.5867], ["Au", "4h", 0, 0.3159, 0.5], ["In", "2a", 0, 0, 0]], "relaxed_in": "r²SCAN", "before_relaxation": {"source": "a calculated one from the Alexandria database", "space_group": "C2/m", "cell": {"a": 10.024, "b": 14.704, "c": 6.196, "beta": 104.43}, "sites": [["Sr", "4g", 0, 0.2406, 0], ["Sr", "4i", 0.3728, 0, 0.194], ["Sr", "8j", 0.1953, 0.1305, 0.5851], ["Au", "4h", 0, 0.315, 0.5], ["In", "2a", 0, 0, 0]]}}, "notes_on_the_results": {"notes": ["Weak moments appear on a coarse mesh of k-points, but not on the finest."]}, "run_times": {"relaxation_and_ground_state": ["The learned potential PET-MAD, first guess at the structure, which DFT may not use (11 atoms): 15 s on 4 vCPUs (AMD EPYC).", "r²SCAN single point, 2 runs (11 atoms): 16 s (80 k-points, light settings) and 40 s (24 k-points, spin-polarised) on 4 vCPUs.", "r²SCAN single point, 3 runs (11 atoms, 80 k-points, spin-polarised, light settings): 11 to 16 s each on 16 vCPUs (AMD EPYC), summing to 38 s.", "r²SCAN relaxation, 3 runs (11 atoms, spin-polarised): from 84 s (96 k-points, 6 steps) to 1.9 min (200 k-points, 4 steps) on 16 vCPUs (AMD EPYC), summing to 5.0 min.", "r²SCAN single point with band energies (11 atoms, 135 k-points, bands at 180 k-points): 17 s on 16 vCPUs (AMD EPYC).", "r²SCAN single point with density of states (11 atoms, 45 k-points, 360-point k-mesh for the density of states): 16 s on 16 vCPUs (AMD EPYC).", "r²SCAN+SOC single point with density of states (11 atoms, 45 k-points, 360-point k-mesh for the density of states): 52 s on 16 vCPUs (AMD EPYC).", "Together these used 1.9 vCPU-hours."]}}